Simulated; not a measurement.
{"formula": "In3SiF7", "space_group": "Cm", "property": "Seebeck coefficient against doping and temperature", "of": {"carriers": "electrons"}, "method": {"name": "Boltzmann equation at a constant relaxation time, on HSE06's bands with spin–orbit coupling, as our own script fitted them to its levels and r²SCAN's", "program": "The DFT code and BoltzTraP2 26.3.1", "known_error": "In our only tests with gaps over 1 eV in r²SCAN, on three oxides and TiCoSb, whose gaps reach 2.2 eV, it fell short of all 14 measured coefficients, typically by a third."}, "notes": ["BoltzTraP2 interpolated the bands from 579 k-points that symmetry leaves distinct, and misses further points near the edges by about 1 meV.", "Each mass is that of one parabolic band with as many electrons and the same conductivity or Seebeck coefficient.", "The values without an axis are for grains of all orientations side by side. In so low a symmetry the axes are the conductivity's principal ones, which are found anew at each doping and temperature.", "While one sign of carrier conducts, the coefficient depends on how the relaxation time changes with energy, and not on its length. The second set of values has scattering in proportion to the density of states, which in doped crystals missed measurements by more, nearly always falling short, and sometimes had the wrong sign.", "The highest power factor is sought among the dopings of 10¹⁷ to 10²¹ per cm³ that give the coefficient the carriers' own sign, and leave the Fermi level within 0.5 eV of the gap.", "Doping only moves the Fermi level in the static crystal's bands, which is crude at 10²¹ per cm³. Phonon drag and polarons are left out, and whether the crystal can be so doped or so heated isn't calculated.", "The remaining notes are on the crystal's structure and ground state.", "The gap of a halide in r²SCAN+rVV10 is typically 25 to 35% too narrow, by our tests."], "structure": {"cell": {"a": 7.763, "b": 7.684, "c": 6.874, "beta": 116.73}, "sites": [["In", "2a", 0, 0, 0], ["In", "4b", 0.0281, 0.2422, 0.5516], ["Si", "2a", 0.5291, 0, 0.1073], ["F", "2a", 0.0543, 0, 0.3566], ["F", "2a", 0.3946, 0, 0.2496], ["F", "2a", 0.6687, 0, 0.9796], ["F", "4b", 0.1719, 0.3427, 0.2835], ["F", "4b", 0.3864, 0.1563, 0.9444]], "relaxed_in": "r²SCAN+rVV10", "starting_structure": "a calculated one from the Alexandria database"}, "values": {"net_doping_per_cm3": [1e+18, 1e+19, 1e+20, 1e+21], "seebeck_coefficient_microvolt_per_K": {"300 K": [-526, -329, -144, -35], "600 K": [-608, -410, -217, -69], "900 K": [-658, -460, -265, -99]}, "seebeck_coefficient_with_scattering_by_density_of_states_microvolt_per_K": {"300 K": [-484, -290, -117, -22], "600 K": [-568, -371, -180, -45], "900 K": [-615, -418, -223, -69]}, "seebeck_coefficient_by_axis_microvolt_per_K": {"best conducting": {"300 K": [-525, -328, -140, -43], "600 K": [-601, -403, -209, -79], "900 K": [-672, -474, -279, -109]}, "second": {"300 K": [-529, -332, -148, -30], "600 K": [-618, -420, -228, -62], "900 K": [-649, -451, -256, -94]}, "third": {"300 K": [-515, -319, -141, -11], "600 K": [-595, -397, -203, -35], "900 K": [-634, -436, -239, -61]}}, "conductivity_over_relaxation_time_1e18_per_ohm_m_s": {"300 K": [0.033, 0.32, 3.1, 26], "600 K": [0.03, 0.3, 3.0, 26], "900 K": [0.029, 0.29, 2.8, 25]}, "conductivity_over_relaxation_time_by_axis_1e18_per_ohm_m_s": {"best conducting": {"300 K": [0.046, 0.46, 4.4, 41], "600 K": [0.042, 0.42, 4.0, 41], "900 K": [0.04, 0.4, 4.0, 40]}, "second": {"300 K": [0.04, 0.4, 4.0, 31], "600 K": [0.04, 0.4, 4.0, 31], "900 K": [0.038, 0.38, 3.7, 30]}, "third": {"300 K": [0.011, 0.11, 1.0, 6.2], "600 K": [0.01, 0.099, 0.95, 5.9], "900 K": [0.0087, 0.086, 0.83, 5.5]}}, "fermi_level_above_the_conduction_band_bottom_eV": {"300 K": [-0.09, -0.03, 0.05, 0.27], "600 K": [-0.24, -0.12, 0.01, 0.27], "900 K": [-0.41, -0.23, -0.04, 0.25]}, "conductivity_mass_in_electron_masses": {"300 K": [0.87, 0.87, 0.9, 1.1], "600 K": [0.92, 0.93, 0.94, 1.1], "900 K": [0.98, 0.98, 0.99, 1.1]}, "seebeck_mass_in_electron_masses": {"300 K": [1.3, 1.3, 1.2, 1.2], "600 K": [1.2, 1.2, 1.2, 1.2], "900 K": [1.2, 1.2, 1.2, 1.2]}, "highest_power_factor_over_relaxation_time_1e10_W_per_m_K2_s": {"300 K": 6.5, "600 K": 16, "900 K": 27}, "doping_at_that_power_factor_per_cm3": {"300 K": 9e+19, "600 K": 3e+20, "900 K": 5e+20}, "seebeck_coefficient_at_that_power_factor_microvolt_per_K": {"300 K": -152, "600 K": -147, "900 K": -147}, "gap_of_these_bands_eV": 2.57}, "ground_state": {"method": "r²SCAN+rVV10", "program": "dft", "energy_above_hull_meV_per_atom": 32, "magnetic_order": "none"}, "notes_on_the_results": {"notes": ["The bands are r²SCAN's, corrected by a fit to HSE06's own levels at 43 k-points. Near the edges the fit misses a point that is left out of it by about 1 meV, on average.", "The bands have a gap of 2.57 eV, against a gap of 2.15 eV in r²SCAN with spin–orbit coupling.", "Within 0.3 eV of their bottom, the conduction bands have minima at a point near k = (0.97, 0, −0.33) (2 valleys). Here k is in the reciprocal axes of the conventional cell. Valleys with a barrier of under 15 meV between them count as one."]}, "run_times": {"this_property": ["r²SCAN single point, 2 runs (11 atoms): 8 s (45 k-points) and 19 s (210 k-points) on 4 vCPUs (AMD EPYC).", "r²SCAN single point with band energies (11 atoms, 45 k-points, bands at 110 k-points): 8 s on 16 vCPUs (AMD EPYC).", "r²SCAN single point with band energies, 2 runs (11 atoms, 45 k-points): 14 s (bands at 30 k-points) and 17 s (bands at 50 k-points) on 4 vCPUs (AMD EPYC).", "r²SCAN+SOC single point with band energies, 7 runs (11 atoms, 45 k-points): from 11 s (bands at 10 k-points) to 53 s (bands at 146 k-points) on 16 vCPUs (Intel Xeon), summing to 4.0 min.", "Gaussian-process model of a hybrid's correction to the bands, 3 runs: 1 to 2 s each on 4 vCPUs (AMD EPYC), summing to 4 s.", "HSE06+SOC single point with band energies, 2 runs (11 atoms, 3×3×3 k-mesh, light settings): 2.3 min (bands at 15 k-points) and 4.0 min (bands at 18 k-points) on 16 vCPUs (Intel Xeon).", "BoltzTraP2, band interpolation and Boltzmann transport (11 atoms, 8 bands, 579 irreducible k-points): 7 s on 4 vCPUs (AMD EPYC).", "BoltzTraP2, band interpolation and search for valleys (11 atoms, 8 bands, 579 irreducible k-points): 4 s on 4 vCPUs (AMD EPYC).", "Together these used 2.8 vCPU-hours."]}}